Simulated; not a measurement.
{"formula": "K2Li4AsP", "space_group": "Pmm2", "property": "relaxed structure and formation energy", "method": {"name": "r²SCAN", "program": "dft", "known_error": "On compounds other than oxides and halides in our tests, it missed measured formation enthalpies by 0.06 eV per atom and volumes by 1.6% on average. Its competing phases and elements may have used any of our builds. Put on one zero, their energies agreed within 0.13 meV per atom in nine of ten, but about one magnetic run in fifty ended in another state."}, "notes": ["A learned potential took the relaxation's first steps, and DFT finished it. No distortion of lower symmetry was looked for, except any that an order of spins or orbitals brings, so the crystal may be unstable against one.", "The hull is built from a list of measured and predicted phases of these elements, in the same method. Most of those were relaxed by a learned potential and then loosely by DFT, which in a few left the potential's cell as it was.", "A label such as K1 counts that element's sites, in the structure's order.", "Our list of phases has no other structure of this formula, so none was compared.", "The gap in r²SCAN is typically 20 to 30% too narrow, by our tests."], "structure": {"cell": {"a": 4.381, "b": 6.604, "c": 6.213}, "sites": [["K", "1a", 0, 0, 0], ["K", "1d", 0.5, 0.5, 0.1963], ["Li", "2g", 0, 0.1909, 0.4978], ["Li", "2h", 0.5, 0.3007, 0.688], ["As", "1b", 0, 0.5, 0.7563], ["P", "1c", 0.5, 0, 0.4391]], "relaxed_in": "r²SCAN", "before_relaxation": {"source": "a calculated one from the Open Quantum Materials Database", "space_group": "Pmm2", "cell": {"a": 4.364, "b": 6.553, "c": 6.144}, "sites": [["K", "1a", 0, 0, 0], ["K", "1d", 0.5, 0.5, 0.2029], ["Li", "2g", 0, 0.1916, 0.4986], ["Li", "2h", 0.5, 0.2993, 0.6951], ["As", "1b", 0, 0.5, 0.7645], ["P", "1c", 0.5, 0, 0.4414]]}}, "values": {"formation_energy_eV_per_atom": -0.69, "energy_above_hull_meV_per_atom": 5, "cohesive_energy_eV_per_atom": 2.47, "band_gap_eV": 1.3, "gap_is_direct": true, "least_direct_gap_eV": 1.3, "density_g_per_cm3": 1.96, "volume_Å3_per_atom": 22.47, "magnetic_order": "none", "dimensions_of_bonding": 3, "is_polar": true, "nearest_neighbours_Å": {"Li–Li": 2.52, "Li–P": 2.52, "Li–As": 2.59, "K–Li": 3.33}, "neighbours": {"K1": "8 Li (2 at 3.34, 2 at 3.37 and 4 at 3.54 Å), 2 P at 3.50 Å, 2 As at 3.63 Å and 4 K at 4.15 Å [2 more P at 4.12 Å]", "K2": "8 Li (2 at 3.33, 2 at 3.42 and 4 at 3.53 Å), 2 As at 3.50 Å, 2 P at 3.63 Å and 4 K at 4.15 Å [2 more As at 4.11 Å]", "Li1": "3 Li (1 at 2.52 and 2 at 2.59 Å), 2 P at 2.55 Å, 1 As at 2.60 Å and 4 K (1 at 3.34, 1 at 3.37 and 2 at 3.53 Å)", "Li2": "1 P at 2.52 Å, 2 As at 2.59 Å, 3 Li (2 at 2.59 and 1 at 2.63 Å) and 4 K (1 at 3.33, 1 at 3.42 and 2 at 3.54 Å)", "As": "6 Li (4 at 2.59 and 2 at 2.60 Å) and 4 K (2 at 3.50 and 2 at 3.63 Å)", "P": "6 Li (2 at 2.52 and 4 at 2.55 Å) and 4 K (2 at 3.50 and 2 at 3.63 Å)"}, "lowest_mixture_of_other_formulas": [{"formula": "Li3P", "space_group": "P6_3/mmc", "share_of_atoms": 0.5, "formation_energy_eV_per_atom": -0.799, "structure_is_from": "the Materials Project"}, {"formula": "K2LiAs", "space_group": "Cmcm", "share_of_atoms": 0.5, "formation_energy_eV_per_atom": -0.593, "structure_is_from": "Alexandria"}], "energy_above_that_mixture_meV_per_atom": 5}, "notes_on_the_results": {"notes": ["Through its 1 As and 2 P, Li1 shares edges with 3 Li, and corners with 9 Li (Li–As/P–Li 104 to 164°). Through its 2 As and 1 P, Li2 shares edges with 3 Li, and corners with 9 Li (Li–P/As–Li 104 to 161°). That count leaves out K.", "The formation energy is relative to bcc K, bcc Li, black As (not its usual form) and black P (measured enthalpies usually start from red P or else from white P, which lies higher).", "No moments survive from a start with parallel spins.", "The band gap is direct, at Γ."]}, "run_times": {"relaxation_and_ground_state": ["The learned potential PET-MAD, first guess at the structure, which DFT may not use (8 atoms): 13 s on 4 vCPUs (Intel Xeon).", "r²SCAN single point, 2 runs (8 atoms): 6 s (54 k-points, spin-polarised) and 11 s (192 k-points) on 4 vCPUs.", "r²SCAN relaxation (8 atoms, 54 k-points, 6 steps): 12 s on 4 vCPUs (Intel Xeon).", "r²SCAN single point with band energies, 2 runs (8 atoms, 54 k-points): 7 s (bands at 4 k-points) and 11 s (bands at 87 k-points) on 4 vCPUs (Intel Xeon).", "Together these used 4.0 vCPU-minutes."]}}